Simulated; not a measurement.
{"formula": "Ba3InS4Cl", "space_group": "I4/mcm", "property": "relaxed structure and ground state", "method": {"name": "PBE", "program": "VASP 6.6.1", "in_general": "The crystal is relaxed with density functional theory in VASP, a plane-wave PAW code, using PBE, a GGA functional, with spin. DFT starts from a learned potential's guess (PET-MAD or PET-OMat) where that lies near the starting structure, and from the starting structure too where the guess goes far. A few collinear magnetic orders are tried wherever a moment survives, and the relaxation keeps the starting symmetry unless such an order lowers it. All this is at 0 K, for perfectly ordered crystals, without zero-point energy, spin–orbit coupling, a Hubbard U or long-range dispersion forces. VASP gives the energies, forces and stresses, and our own optimiser moves the atoms and the cell, with the stress corrected for the finite cutoff."}, "values": {"volume_Å3_per_atom": 28.82, "density_g_per_cm3": 4.42, "formation_energy_eV_per_atom": -1.802, "band_gap_eV": 2.83, "least_direct_gap_eV": 2.9, "magnetic_order": "none"}, "structure": {"cell": {"a": 8.445, "c": 14.551}, "sites": [["Ba", "4a", 0, 0, 0.25], ["Ba", "8h", 0.1551, 0.6551, 0], ["In", "4b", 0, 0.5, 0.25], ["S", "16l", 0.1583, 0.6583, 0.3583], ["Cl", "4c", 0, 0, 0]], "relaxed_in": "PBE", "starting_structure": "a measured one from the Crystallography Open Database", "before_relaxation": {"space_group": "I4/mcm", "cell": {"a": 8.361, "c": 14.381}, "sites": [["Ba", "4a", 0, 0, 0.25], ["Ba", "8h", 0.1543, 0.6543, 0], ["In", "4b", 0, 0.5, 0.25], ["S", "16l", 0.1579, 0.6579, 0.3578], ["Cl", "4c", 0, 0, 0]]}}, "measured": ["Measured at an unlisted temperature: a = 8.361 Å and c = 14.381 Å (Pan et al., Journal of Solid State Chemistry, 2014; COD 1562238). The relaxed volume is 3.2% larger. In the measured cell, the relaxed fractional coordinates put every atom within 0.01 Å of its measured place."], "notes_on_the_results": {"notes": ["Relaxed Ba₃InS₄Cl: space group I4/mcm, 18 atoms in the primitive cell, 28.82 Å³ per atom, 4.42 g/cm³", "Neighbours: Ba1 has 8 S at 3.55 Å and 2 Cl at 3.64 Å. Ba2 has 6 S (2 at 3.04 and 4 at 3.35 Å) and 2 Cl at 3.19 Å. In has 4 S at 2.46 Å [InS₄ tetrahedron, angles 100 to 114°]. S has 1 In at 2.46 Å and 5 Ba (1 at 3.04, 2 at 3.35 and 2 at 3.55 Å). Cl has 6 Ba (4 at 3.19 and 2 at 3.64 Å). The shortest Ba–Ba distance is 3.70 Å.", "Formation energy: −1.802 eV per atom, from bcc Ba (space group Im-3m), tetragonal In (space group I4/mmm), orthorhombic S₈ (space group Fddd) and Cl₂ molecules.", "Magnetism: no moments survive from a start with parallel spins.", "Band gap (PBE): 2.83 eV, indirect, from Γ to the zone-boundary point k = (0, 0, 1). The least direct gap is 2.90 eV, at the zone-boundary point k = (0, 0, 1). Here k is in the reciprocal axes of the conventional cell."]}, "run_times": {"this_calculation": ["VASP, PBE single point, 2 runs (18 atoms): 74 s (16 k-points, spin-polarised, light settings) and 84 s (36 k-points) on 32 vCPUs (AMD EPYC).", "The learned potential PET-OMat, finite-difference Hessian to precondition DFT's relaxation (18 atoms): 15 s on 4 vCPUs (AMD EPYC).", "VASP, PBE relaxation (18 atoms, 16 k-points, 2 steps): 70 s on 32 vCPUs (Intel Xeon).", "VASP, PBE single point with band energies (18 atoms, 16 k-points, bands at 56 k-points): 3.3 min on 32 vCPUs (Intel Xeon).", "Together these used 3.8 vCPU-hours."]}}